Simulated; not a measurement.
{"formula": "La2YRh9", "space_group": "R-3m", "property": "Bader charges", "method": {"name": "r²SCAN, with Bader's analysis of the density", "program": "our DFT code", "known_error": "In our tests on over 100 crystals, our DFT code's and VASP's mean charges of an element differed by 0.01 e in the median, and by about 0.3 e at most, in perchlorates, where our DFT code's match a calculation with all the electrons."}, "notes": ["Sites are numbered by element in the order of the structure's list, and are given only where an element's atoms differ by 0.05 e or more.", "A Bader charge is not an oxidation state: in a salt it's usually smaller, and in an alloy it also counts how the atoms share the space.", "Our own script averages the atoms' charges, and gives any maximum of the density on a bond between two like atoms of a non-metal or metalloid to those atoms.", "Electrons between the atoms, as in an electride, count as an atom's unless the density has a maximum there."], "structure": {"cell": {"a": 5.266, "c": 26.661}, "sites": [["La", "6c", 0, 0, 0.1383], ["Y", "3a", 0, 0, 0], ["Rh", "3b", 0, 0, 0.5], ["Rh", "6c", 0, 0, 0.3324], ["Rh", "18h", 0.1659, 0.8341, 0.4131]], "relaxed_in": "r²SCAN", "starting_structure": "a calculated one from the Alexandria database"}, "values": {"mean_charges_e": {"La": 1.41, "Y": 1.83, "Rh": -0.52}, "charges_of_unlike_sites_e": {"Rh1": -0.71, "Rh2": -0.39, "Rh3": -0.52}, "mean_basin_volumes_Å3": {"La": 19.7, "Y": 15.0, "Rh": 17.7}}, "ground_state": {"method": "r²SCAN", "program": "our DFT code", "energy_above_hull_meV_per_atom": 32, "magnetic_order": "none"}, "run_times": {"this_property": ["Our DFT code, r²SCAN single point with Bader charges (12 atoms, 500 k-points): 38 s on 4 vCPUs (AMD EPYC)."]}}